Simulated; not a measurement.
{"formula": "Co2Si", "space_group": "Pnma", "property": "band gap", "method": {"name": "HSE06, without phonons or spin–orbit coupling", "program": "dft", "known_error": "In our tests HSE06 closed several narrow gaps, of up to 0.3 eV, and an optical one of 0.75 eV. A zero can also be false where the real crystal has a lower symmetry."}, "notes": ["The remaining notes are on the crystal's structure and ground state.", "r²SCAN puts the magnetic metals Cr, Fe and Co too low in energy beside many of their compounds, so one that has been made can seem unstable, most of all where that element is among its competing phases.", "r²SCAN can give a metal moments that are too large, or that the real one lacks, and can choose the wrong order."], "caution": "The crystal's structure or ground state is in some doubt; see the notes after the results.", "structure": {"cell": {"a": 4.853, "b": 3.705, "c": 6.966}, "sites": [["Co", "4c", 0.0353, 0.25, 0.2211], ["Co", "4c", 0.1727, 0.25, 0.5633], ["Si", "4c", 0.2009, 0.25, 0.8961]], "relaxed_in": "r²SCAN", "starting_structure": "a measured one from the Crystallography Open Database"}, "values": {"band_gap_eV": 0.0}, "measured": ["Measured: band gap 0 eV (metallic, no gap)."], "ground_state": {"method": "r²SCAN", "program": "dft", "energy_above_hull_meV_per_atom": 4, "band_gap_eV": 0.0, "magnetic_order": "ferromagnetic"}, "notes_on_the_results": {"notes": ["Neither spin has a gap at the Fermi level in HSE06.", "The remaining notes are on the crystal's structure and ground state.", "Learned potentials relaxed some other structures of this formula and put them higher, and DFT didn't calculate them, so one may still be lower."]}, "run_times": {"this_property": ["HSE06 single point with band energies (12 atoms, 120 k-points, bands at 10 k-points, spin-polarised): 9.1 min on 16 vCPUs (Intel Xeon).", "HSE06 single point (12 atoms, 120 k-points, spin-polarised): 3.0 min on 16 vCPUs (AMD EPYC).", "Together these used 3.2 vCPU-hours."]}}